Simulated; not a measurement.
{"formula": "Mg5Pd2", "space_group": "P6_3/mmc", "property": "plasma frequency and Fermi velocity", "method": {"name": "r²SCAN", "program": "The DFT code and BoltzTraP2 26.3.1", "known_error": "In our tests on 28 metals, its plasma frequencies missed the measured ones by 13% in the median and were mostly too high, most of all in the magnets Fe and FeSn, at 1.7 and 2.6 times the measured."}, "notes": ["BoltzTraP2 interpolated the bands from 4224 irreducible k-points. The sums over the Fermi surface are at 300 K, without spin–orbit coupling. The plasma frequency is Drude's, unscreened. All electrons are taken to have one mean free path λ, which isn't calculated. Correlations that make electrons heavier are left out."], "caution": "The crystal's structure or ground state is in some doubt; see the notes after the results.", "values": {"plasma_frequency_eV": 4.92, "rms_fermi_velocity_1e5_m_per_s": 6.73, "resistivity_times_mean_free_path_1e-16_ohm_m2": 14.7, "lowest_plasma_frequency_eV": 4.36, "highest_plasma_frequency_eV": 5.89, "resistivity_times_mean_free_path_along_best_axis_1e-16_ohm_m2": 11.1, "resistivity_times_mean_free_path_along_worst_axis_1e-16_ohm_m2": 17.6}, "structure": {"cell": {"a": 8.667, "c": 8.125}, "sites": [["Mg", "2a", 0, 0, 0], ["Mg", "6h", 0.5403, 0.0806, 0.25], ["Mg", "12k", 0.1931, 0.3862, 0.0627], ["Pd", "2c", "1/3", "2/3", 0.25], ["Pd", "6h", 0.8772, 0.7544, 0.25]], "relaxed_in": "r²SCAN", "starting_structure": "a measured one from the Crystallography Open Database"}, "ground_state": {"method": "r²SCAN", "program": "dft", "energy_above_hull_meV_per_atom": 0, "magnetic_order": "none"}, "notes_on_the_results": {"notes": ["The plasma frequency is 4.36 eV in the ab plane and 5.89 along c, with a root mean square of 4.92. On their own k-mesh, these sums have 0.39 states per eV and atom at the Fermi level.", "The resistivity times λ is 17.6 × 10⁻¹⁶ Ω m² in the ab plane and 11.1 along c, with a harmonic mean of 14.7.", "The remaining notes are on the crystal's structure and ground state.", "Learned potentials relaxed some other structures of this formula and put them higher, and DFT didn't calculate them, so one may still be lower."]}, "run_times": {"this_property": ["r²SCAN single point with band energies, 21 runs (28 atoms, 5×5×5 k-mesh): from 17 s (bands at 24 k-points) to 1.7 min (bands at 603 k-points) on 16 vCPUs (AMD EPYC), summing to 24 min.", "BoltzTraP2, band interpolation and Boltzmann transport, 6 runs (28 atoms, 9 bands): from 4 s (24 irreducible k-points) to 19 s (1,547 irreducible k-points) on 4 vCPUs (AMD EPYC), summing to 46 s.", "BoltzTraP2, band interpolation and Boltzmann transport (28 atoms, 9 bands, 4,224 irreducible k-points): 2.1 min on 32 vCPUs (Intel Xeon).", "Together these used 7.5 vCPU-hours."]}}